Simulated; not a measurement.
{"formula": "C12H22Co5O14", "space_group": "P-1", "property": "magnetic ordering temperature, exchange couplings and magnons", "method": {"name": "r²SCAN+rVV10 fit to collinear orders' energies, with a classical Monte Carlo", "program": "The DFT code and UppASD 6.0.2", "known_error": "On insulators in our tests, it came within a quarter of the measured ordering temperature for 8 of 17, and was mostly too high."}, "notes": ["These values belong to the calculated collinear order, which may well not be the real one, and another order would have others.", "The couplings are from the energies of collinear orders, with the relaxed crystal held. 24 runs were made, in cells of up to 106 atoms. The k-meshes have 12 to 24 points.", "The Curie–Weiss temperature is much rougher than an ordering temperature, and can have the wrong sign where couplings compete.", "A coupling's neighbours are the number of such pairs that an atom of its first site has, on average.", "With the same couplings, quantum spins S would have mean-field and Curie–Weiss temperatures (S + 1)/S times as large as these classical ones.", "An element's sites are numbered as they come in the structure.", "The remaining notes are on the crystal's structure and ground state.", "Without a U, the gap in r²SCAN+rVV10 of a compound with moments on an open d shell can be several times too narrow.", "r²SCAN+rVV10 can choose the wrong magnetic order, or give one to a crystal that really has none."], "caution": "Some of these results are doubtful; see the notes after them.", "structure": {"cell": {"a": 6.285, "b": 6.94, "c": 11.312, "alpha": 80.33, "beta": 84.35, "gamma": 74}, "sites": [["Co", "1a", 0, 0, 0], ["Co", "2i", 0.2996, 0.5885, 0.087], ["Co", "2i", 0.3399, 0.2103, 0.9487], ["H", "2i", 0.0601, 0.5142, 0.718], ["H", "2i", 0.0584, 0.7291, 0.4483], ["H", "2i", 0.0462, 0.2259, 0.8146], ["H", "2i", 0.0926, 0.9392, 0.6052], ["H", "2i", 0.1565, 0.3103, 0.3551], ["H", "2i", 0.2845, 0.5388, 0.5056], ["H", "2i", 0.31, 0.7419, 0.6642], ["H", "2i", 0.2977, 0.5877, 0.8504], ["H", "2i", 0.2981, 0.9753, 0.409], ["H", "2i", 0.3729, 0.8638, 0.9017], ["H", "2i", 0.4746, 0.2187, 0.5417], ["C", "2i", 0.0102, 0.3223, 0.3062], ["C", "2i", 0.088, 0.2362, 0.1904], ["C", "2i", 0.1568, 0.7741, 0.617], ["C", "2i", 0.2111, 0.7028, 0.4948], ["C", "2i", 0.367, 0.8106, 0.4169], ["C", "2i", 0.4159, 0.7609, 0.2899], ["O", "2i", 0.0043, 0.8869, 0.8376], ["O", "2i", 0.027, 0.2587, 0.8956], ["O", "2i", 0.2425, 0.2954, 0.1248], ["O", "2i", 0.3108, 0.6501, 0.2567], ["O", "2i", 0.344, 0.8913, 0.9839], ["O", "2i", 0.3594, 0.5006, 0.9212], ["O", "2i", 0.4417, 0.164, 0.774]], "relaxed_in": "r²SCAN+rVV10", "starting_structure": "a measured one from the Crystallography Open Database"}, "values": {"curie_temperature_K": 56, "mean_field_temperature_K": 159, "curie_weiss_temperature_K": -98, "model_keeps_the_order": true, "magnon_bandwidth_meV": 33, "mean_spins_with_what_they_induce_μB": {"Co1": 3.0, "Co2": 3.0, "Co3": 3.0}, "chief_couplings": [{"pair": "Co1–Co3", "distance_Å": 2.87, "neighbours": 2, "spins": "opposed", "J_meV": 1.7}, {"pair": "Co1–Co3", "distance_Å": 4.07, "neighbours": 2, "spins": "opposed", "J_meV": -15.2}, {"pair": "Co2–Co3", "distance_Å": 2.94, "neighbours": 1, "spins": "opposed", "J_meV": 1.0}, {"pair": "Co2–Co3", "distance_Å": 3.22, "neighbours": 1, "spins": "opposed", "J_meV": -1.8}, {"pair": "Co2–Co3", "distance_Å": 3.91, "neighbours": 1, "spins": "opposed", "J_meV": -16.3}, {"pair": "Co2–Co3", "distance_Å": 4.4, "neighbours": 1, "spins": "opposed", "J_meV": -10.8}, {"pair": "Co1–Co2", "distance_Å": 3.02, "neighbours": 2, "spins": "parallel", "J_meV": 7.2}, {"pair": "Co2–Co2", "distance_Å": 3.14, "neighbours": 1, "spins": "parallel", "J_meV": 1.4}, {"pair": "Co3–Co3", "distance_Å": 3.16, "neighbours": 1, "spins": "parallel", "J_meV": 3.7}]}, "ground_state": {"method": "r²SCAN+rVV10", "program": "dft", "energy_above_hull_meV_per_atom": 88, "magnetic_order": "ferrimagnetic", "kind_of_order_is_decided_in_this_method": false}, "notes_on_the_results": {"notes": ["They are fitted to E = −Σ J e·e over pairs of unit vectors, so a positive J favours parallel spins. There are 16 couplings, out to 9.7 Å, which take in those of longer bonds. Of the couplings, 7 are too small to tell from none, and taken as none. The fit has no separate term for 13 bonds within that reach. The fit misses the energies by 0.30 meV per spin, where those energies span 43 meV per spin.", "All of one atom's couplings add up to: Co1 +41.4, Co2 +36.6, Co3 +45.1 meV. In such a sum each counts as positive where it favours this order. In the model, parallel spins lie 33 meV per spin above this order, with the structure held.", "In the model this order is stable against every small turn, so no spiral, canting or other order lies lower.", "In one direction its order has next to no stiffness, since its layers or chains are hardly coupled or since couplings cancel, and a lone layer or chain of such spins never quite orders. So the Monte Carlo's figure is only an estimate: the temperature at which the order spreads across the finite sample that was simulated, or across one of its layers. Whether and where the real crystal orders would depend on its anisotropy and on quantum fluctuations, which are left out. In a ferrimagnet the Curie–Weiss temperature describes only the susceptibility far above the transition, and says little about the transition itself.", "The magnons are from linear spin-wave theory without anisotropy, and some spins twist almost freely, at least in one direction, so no stiffness is given for the long waves.", "The remaining notes are on the crystal's structure and ground state.", "The magnetic order is undecided, since the lowest states are too close to rank with confidence."]}, "run_times": {"this_property": ["r²SCAN+rVV10 single point, 24 runs (spin-polarised): from 25 s (53 atoms, 24 k-points) to 71 s (106 atoms, 12 k-points) on 16 vCPUs (AMD EPYC), summing to 18 min.", "UppASD, classical Heisenberg Monte Carlo temperature scan with the model's ground state and spin waves (5 spins and 16 couplings per cell, supercells of some thousands of spins): 22 s on 16 vCPUs (Intel Xeon).", "Together these used 4.8 vCPU-hours."]}}